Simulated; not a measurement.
{"formula": "TiV2Pd9", "space_group": "P4/mmm", "property": "magnetic ground state among collinear orders", "method": {"name": "r²SCAN", "program": "dft", "known_error": "On metals of V to Ni other than oxides and halides in our tests, it told rightly whether a magnet has a net moment or is an antiferromagnet in 82 of 96, made strong magnets' net moments 14% too large on average, and gave moments to 13 of 22 that have no magnetic order. Its competing phases and elements may have used any of our builds. Put on one zero, their energies agreed within 0.13 meV per atom in nine of ten, but about one magnetic run in fifty ended in another state."}, "notes": ["The moments are spins alone, and a site's is that within a sphere whose radius is about 0.4 of its atom's shortest bond.", "Plain r²SCAN's moments in the antiferromagnetic metals that we tested were about right where the measured ones are large, but 1 to 2 μB too high where those are about 2 μB or less. Plain r²SCAN also gives moments, small or large, to many metals that have no magnetic order."], "caution": "Some of these results are doubtful; see the notes after them.", "structure": {"cell": {"a": 3.888, "c": 11.643}, "sites": [["Ti", "1a", 0, 0, 0], ["V", "2g", 0, 0, 0.3368], ["Pd", "1c", 0.5, 0.5, 0], ["Pd", "2e", 0, 0.5, 0.5], ["Pd", "2h", 0.5, 0.5, 0.3323], ["Pd", "4i", 0, 0.5, 0.1658]], "relaxed_in": "r²SCAN", "starting_structure": "a calculated one from the Alexandria database"}, "values": {"magnetic_order": "antiferromagnetic", "kind_of_order_is_decided_in_this_method": true, "net_moment_μB_per_formula_unit": 0.0, "site_moments_μB": {"V": [1.84, -1.84]}, "list_of_orders": [{"order": "the ground state's order (spins opposed in all of the V–V pairs at 3.80 Å, all at 3.89 Å and all at 7.84 Å)", "energy_meV_per_magnetic_atom": -63}, {"order": "spins opposed in all of the V–V pairs at 3.80 Å, all at 3.89 Å and none at 7.84 Å", "energy_meV_per_magnetic_atom": -60}, {"order": "spins opposed in none of the V–V pairs at 3.80 Å, none at 3.89 Å and all at 7.84 Å", "energy_meV_per_magnetic_atom": -44}, {"order": "spins opposed in none of the V–V pairs at 3.80 Å, half at 3.89 Å and none at 7.84 Å", "energy_meV_per_magnetic_atom": -40}, {"order": "parallel spins", "energy_meV_per_magnetic_atom": 0}]}, "ground_state": {"method": "r²SCAN", "program": "dft", "energy_above_hull_meV_per_atom": 2}, "notes_on_the_results": {"notes": ["By their coarse meshes of k-points, the list's energies can be several meV off.", "Spins are opposed in all of the V–V pairs at 3.80 Å and in all at 3.89 Å.", "This is the lowest state found from 13 collinear starts. The list's distances and energies, per V, are from rougher runs with fewer k-points, on the structure relaxed from parallel spins. With the full k-points, and relaxed only where that promised a gain, this state lies 66 meV per V below parallel spins. Relaxing this order promised next to no gain, so its structure is the one to which the parallel start relaxed. The list leaves out further states, from −38 up."]}}